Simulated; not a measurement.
{"film": "amorphous Ga–Zn oxide (Ga:Zn = 1:2)", "defect": "an oxygen vacancy", "method": "Plane-wave PAW DFT in VASP 6.6.1, with the potentials In_d, Ga_d_GW, Zn, O and H, at 450 eV, in a periodic amorphous cell of about 72 metal atoms, made self-consistent at the one k-point (¼, ¼, ¼). Each run begins with a rough one in PBEsol, which in a charged cell gives a BRMIX warning, as it starts from neutral atoms. Every run is a single point at a structure that r²SCAN relaxed in our DFT code, in a cell that a learned potential had quenched. A defect's structure is a minimum from a search about one site. It needn't be the lowest there, nor its charge the stable one. The cell has one defect for about 100 O, and a uniform background cancels any charge. Its O are matched to the perfect film's by the least movement, which also names any vacant site, and a distance from the defect is from the nearest of that site and its H. r²SCAN and LAK are meta-GGAs, and HSE06 is a screened hybrid. A shift is a core electron's binding energy, as XPS sees it, less its element's mean in the perfect cell. An initial-state shift has no hole, and is that of the depth of r²SCAN's 1s level, for the metals too. A shift with the hole comes from the cost in total energy of taking an electron from one atom's O 1s, In 3d, Ga 2p or Zn 2p shell and out of the cell, while the valence electrons relax, without spin, and the atoms and the other core electrons are held. That cost less the 1s level's depth is set against its mean over eight O, or two atoms of that metal, drawn at random from the perfect cell, and the difference is added to the initial-state shift. A defect's cell is aligned with the perfect one on the levels of the half of the atoms that lie furthest from the defect. The atoms described are any hydroxyl's O, the nearest metal to any H on metal and, where electrons are trapped, the nearby metal or pair of metals whose spheres gain most s electrons in r²SCAN. Beside an H, those must also match the metals that hold the electrons in our DFT code. If that leaves no O or no metal, the most changed one is added, which is that within 4 Å whose 1s level the defect moves most, up or down. In, Ga and Zn count as bonded to O within 2.65, 2.35 and 2.5 Å, and to H within 2.45, 2.2 and 2.25, and H to O within 1.3.", "film's_making": "The film is modelled by 7 cubic, periodic and stoichiometric cells of 156 atoms, with no surface and no hydrogen of their own. A learned potential cooled each from a melt, at 30 K/ps from 1,900 to 700 K, at no pressure. Most compositions were cooled more slowly, but those like this one then tend to crystallise. 1 more of this film's cells was dropped for beginning to crystallise. r²SCAN relaxed the cells to zero pressure, though a cube keeps a shear stress of about 1 GPa, and aged them: it put a vacancy (neutral, and +2) or a proton at each O, or a hydride beside each metal atom, relaxed, undid that and relaxed again, and kept any form that was over 0.04 eV lower with no O–O or metal–metal bond. A wider search can still find lower ones. A sputtered or ALD film isn't made so, and its structure may differ.", "known_errors": "An initial-state shift can have the wrong sign beside a defect: in our first 450 or so defects, r²SCAN's hole added 0.4 to 1.0 eV at a hydroxyl, and took 0.3 to 1.0 eV from a metal with trapped electrons, 0.2 ± 0.1 from a hydride's metal and 0.1 ± 0.2 from an O beside a vacancy. Beside a charged defect that was alone, with no free carriers, the shifts would be roughly 0.2 eV higher for each positive charge and lower for each negative one, which can be 100% of them, and that isn't added. The few drawn atoms leave the zero of the shifts with a hole unsure by about 0.04 eV, or 8% of a shift of 0.5 eV. In five defects' cells, a cutoff of 600 eV or four k-points moved r²SCAN's shifts by at most 0.01 eV, or 2% of their mean size. Between gases, such shifts were within about 5% of those of PySCF with all electrons, though each metal had only two or three gases. No larger cell was tried, and no second code has repeated a film.", "lab_check": "Against hydroxyls' measured O 1s shifts in eight crystalline hydroxides and oxyhydroxides, r²SCAN's were 14% (0.16 eV) off on average, mostly too small, which passes our bar of 25%. LAK's and HSE06's were 12% off. In amorphous InGaZnO₄, ZnGa₂O₄ and ZnAl₂O₄, seven separations of O 1s from a metal's line, less the same in that metal's own oxide, were 92% (0.23 eV) off in r²SCAN, which misses that bar, though the sources themselves scatter by 0.1 to 0.3 eV. The shifts of metal–metal bonds in GaSe and InSe had the right sign and were 33% too small, but are too few for a test. No shift at a vacancy or a hydride was checked.", "series": "XPS shifts: oxygen vacancies in amorphous Ga–Zn oxide (Ga:Zn = 1:2)", "cell": {"name": "cell 5, site 138", "atoms_with_no_defect": "Ga24 Zn48 O84", "side_Å": 12.67, "film's_density_g/cm³": 5.14}, "charge": "+2", "metals_about_the_vacant_site_in_the_perfect_film": "GaZn3", "atoms_within_4_Å_of_the_defect_or_described_below,_by_their_numbers_in_this_cell,_xyz_in_Å": "the vacant site: 0.00 0.00 0.00; Ga 2: -1.79 0.75 -0.83; O 112: -1.24 -0.85 -1.57; Zn 27: 2.19 0.05 -0.92; Zn 30: 0.41 1.99 1.28; O 75: 1.84 1.59 -0.03; O 122: -1.39 2.09 0.43; Zn 66: 0.09 -1.18 2.29; O 101: 0.51 0.67 2.77; O 150: 1.72 -0.68 -2.54; O 74: -3.28 0.00 0.00; Zn 36: -0.13 -1.33 -3.04; O 130: -1.56 -1.89 2.29; Zn 41: -2.88 -1.78 -0.98; O 115: 1.89 -1.65 2.56; O 141: -2.14 1.90 -2.23; O 145: 3.57 -0.96 -0.02; Zn 68: -2.76 1.78 1.90; O 105: 0.44 2.07 -3.19", "about_this_form": ["The film doesn't go back once this defect is undone, so its changes include a lasting rearrangement."], "atoms": [{"line": "O 1s of atom 75", "is": "the most changed O within 4 Å", "neighbours_(and_how_many_O_each_metal_has)": "Zn at 1.81 Å (3 O), Ga at 1.86 Å (4 O), Zn at 1.99 Å (4 O)", "from_the_defect_Å": 2.44, "in_the_perfect_film": "Ga at 1.89 Å (4 O), Ga at 1.90 Å (4 O), Zn at 1.97 Å (4 O)", "moved_from_there_Å": 0.94, "initial-state_shift_in_r²SCAN_eV": -0.46, "of_which_the_change_from_the_perfect_film_eV": -0.64, "shift_with_the_hole_eV": {"r²SCAN": -0.42, "LAK": -0.41, "HSE06": -0.43}}, {"line": "Zn 2p of atom 68", "is": "the most changed metal within 4 Å", "neighbours": "O at 1.97, 2.02, 2.03 and 2.10 Å; nearest metal Ga at 2.86 Å", "from_the_defect_Å": 3.79, "in_the_perfect_film": "O at 1.87, 1.94 and 1.96 Å; nearest metal Ga at 2.85 Å", "moved_from_there_Å": 0.53, "initial-state_shift_in_r²SCAN_eV": 0.21, "of_which_the_change_from_the_perfect_film_eV": -0.74, "shift_with_the_hole_eV": {"r²SCAN": 0.31, "LAK": 0.37, "HSE06": 0.32}}], "other_atoms_within_4_Å": {"columns": "the atom (and its neighbours), its distance from the defect in Å, its initial-state shift in r²SCAN, and the change in that from the perfect film, in eV", "rows": ["Ga 2 (4 O, was 5 O) 2.11 0.35 -0.09", "O 112 (GaZn2, was GaZn3) 2.17 0.18 0.00", "Zn 27 (3 O, was 4 O) 2.37 0.31 0.45", "Zn 30 (4 O) 2.40 -0.32 -0.65", "O 122 (GaZn3) 2.55 0.81 0.30", "Zn 66 (3 O, was 4 O) 2.57 0.58 0.34", "O 101 (Zn4, was Zn5) 2.89 0.03 -0.23", "O 150 (Zn4) 3.14 0.04 0.10", "O 74 (GaZn3) 3.28 0.10 -0.16", "Zn 36 (4 O) 3.32 -0.14 0.05", "O 130 (Zn3) 3.36 -0.23 0.03", "Zn 41 (4 O) 3.53 0.18 -0.08", "O 115 (GaZn3) 3.58 0.25 0.06", "O 141 (GaZn3) 3.63 0.21 0.11", "O 145 (GaZn2) 3.70 0.24 -0.13", "O 105 (GaZn2) 3.82 -0.48 0.32"]}, "initial-state_shifts_in_r²SCAN_of_the_cell's_83_O": {"mean_change_from_the_perfect_film_of_the_11_within_4_Å_eV": -0.02, "greatest_eV": {"here": 0.81, "at_the_same_sites_in_the_perfect_film": 0.82}, "number_over_+0.8_eV": {"here": 1, "at_the_same_sites_in_the_perfect_film": 1}}, "rough_addition_to_the_shifts_beside_the_defect_if_it_were_alone,_with_no_background_or_free_carriers,_as_a_point_charge_in_the_film's_calculated_static_permittivity_eV": 0.5, "mean_seconds_for_one_hole_on_16_vCPUs,_with_the_last_two_starting_from_r²SCAN's_orbitals": {"the start in PBEsol": 217, "r²SCAN": 280, "LAK": 288, "HSE06": 2244}, "run_times": ["r²SCAN ground state, with core levels and field gradients, in VASP, 2 runs (155 to 156 atoms): 492 to 606 s each on 16 vCPUs (AMD EPYC, Intel Xeon).", "single points with a core hole in r²SCAN, then LAK, then HSE06, in VASP, 2 runs (155 atoms): 2,580 to 3,484 s each on 16 vCPUs (AMD EPYC, Intel Xeon).", "LAK ground state, with core levels and field gradients, in VASP (155 atoms): 536 s on 16 vCPUs (AMD EPYC).", "HSE06 ground state, with core levels and field gradients, in VASP (155 atoms): 1,962 s on 16 vCPUs (AMD EPYC)."]}